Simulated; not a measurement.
{"formula": "BaRhSn5", "space_group": "P4/mmm", "property": "optical response and colour of a metal", "method": {"name": "r²SCAN", "program": "dft", "known_error": "In our tests on 21 metals, its reflectance near 633 nm missed the measured one by 4 percentage points in the median, but by 19 to 28 in copper, TiN and AuAl₂, and in an earlier test by 38 in VN."}, "notes": ["The spectrum is that of independent particles, without local fields or spin–orbit coupling. The free electrons' damping isn't calculated, but taken as 0.1 eV. The transitions between bands are smeared by 0.1 eV, and their lifetimes, which would smooth peaks and dips, are left out.", "A reflectance is a flat surface's at normal incidence, and the colour is that of its mirror reflection in daylight. They and ε are means over polarisations. The film is free-standing and has that mean ε, and the sunlight is AM1.5G. The sphere is far smaller than the wavelength, and a value for a range is a mean over photon energy. The dip is the lowest clear local minimum from 390 to 750 nm, and its place is only rough.", "The lowest plasmon is taken as the first energy at which ε₁ rises through zero with an ε₂ under 2, or under 5 if that zero is sharp. The strongest peak of energy loss can lie far higher. Over 8 eV ε₁ often grazes zero, so the plasmon can be many eV wide, and another zero could have counted. Its energy hasn't been tested against measurement.", "The remaining notes are on the crystal's structure and ground state.", "r²SCAN puts grey tin, the reference for Sn, about 0.1 eV per atom too far below white tin, the metal (against the real difference in Mehl et al., arXiv:2010.07168). So a metal's formation energy can be about 0.1 eV too high for each Sn atom, as our fit to measured intermetallics also finds, with a wide scatter. That changes its energy above the hull only where elemental Sn is a competing phase."], "values": {"unscreened_plasma_energy_of_free_electrons_eV": 3.54, "least_unscreened_plasma_energy_over_polarisations_eV": 3.21, "polarisation_of_plasmon_and_onset": "across c", "lowest_plasmon_eV": 12.73, "interband_onset_eV": null, "reflectance_percent": {"450 nm": 62, "550 nm": 63, "633 nm": 62, "650 nm": 62}, "permittivity_at_633_nm": {"ε1": -4.5, "ε2": 27}, "dip_in_reflectance": {"wavelength_nm": 390, "reflectance_percent": 56}, "interband_ε2": {"0.5 eV": 73, "0.75 eV": 64, "1 eV": 56, "1.25 eV": 39, "1.5 eV": 33, "2 eV": 26, "3 eV": 14, "5 eV": 5.2}, "plasmonic_quality_−ε1/ε2_at_633_nm": 0.17, "colour_CIELAB": {"L*": 83, "a*": -1, "b*": 1, "C*": 2}, "sunlight_absorbed_by_an_opaque_piece_percent": 35, "daylight_through_a_10_nm_film_percent": 17, "width_of_hyperbolic_range_eV": 0.0, "absorption_of_a_small_sphere_in_water_um2_per_um3": {"400 to 700 nm": 13, "700 to 1350 nm": 3.9}, "mean_interband_ε2_from_800_to_2500_nm": 52}, "structure": {"cell": {"a": 4.795, "c": 7.98}, "sites": [["Ba", "1a", 0, 0, 0], ["Rh", "1b", 0, 0, 0.5], ["Sn", "1c", 0.5, 0.5, 0], ["Sn", "4i", 0, 0.5, 0.3142]], "relaxed_in": "r²SCAN", "starting_structure": "a calculated one from the Alexandria database"}, "ground_state": {"method": "r²SCAN", "program": "dft", "energy_above_hull_meV_per_atom": 114, "magnetic_order": "none"}, "notes_on_the_results": {"notes": ["The free electrons' plasma energy is 3.54 eV (3.7 across c and 3.2 along c). The plasmon is given for light polarised across c, where the crystal conducts best. That polarisation's ε₁ first rises through zero at 0.76 eV, but with an ε₂ of 71 that is too damped to count as a plasmon. The lowest zero that is sharp, or has little loss, is the plasmon at 12.73 eV.", "For light polarised across c, the ε₂ of the transitions between bands is already over 1 at 0.3 eV, the lowest energy that is looked at, so no onset is given. A clear window, in which it stays under 1 just above the plasmon, is looked for only where the plasmon lies under 5 eV.", "The absorption of a small sphere of it in water has no strong, clear peak between 0.5 and 5 eV, but rises to 102 μm² per μm³ by 5 eV. The sphere's plasmon needs ε₁ near −3.5 and a small ε₂.", "From 1.11 eV to 1.58 eV, ε₁ is negative for one polarisation and positive for another, and that is the widest of several such stretches. But to count as hyperbolic it has to be larger in size than ε₂ in both, and no such range is 0.05 eV wide. Within that stretch it comes nearest at 1.24 eV, where ε is −12 + 39i across c and 2.7 + 42i along c."]}, "run_times": {"this_property": ["r²SCAN single point with independent-particle optics (7 atoms, 384 k-points, 192-point k-mesh for the optics, 110 bands, k·p interpolation between the k-points): 33 s on 4 vCPUs (AMD EPYC)."]}}